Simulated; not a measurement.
{"formula": "TbCo2Si2", "space_group": "I4/mmm", "property": "phonon-limited electrical resistivity", "method": {"name": "Harmonic phonons and their coupling to the electrons by linear response in r²SCAN, without spin–orbit coupling, and then the Boltzmann equation, whose result our own script scales to the converged plasma energy", "program": "our DFT code", "known_error": "In our tests it gave 0.35 to 1.6 times the measured resistivities of 37 compounds, and typically 0.85 times, but no crystal in those tests has 4f moments."}, "notes": ["The mesh of phonons stands for a supercell 12 Å wide. The electrons' smearing of 0.4 eV, with which the phonons were calculated, can hide a weak charge-density wave. For the sums over the Fermi surface, the phonons and their coupling were interpolated onto a much denser mesh.", "The resistivity that is given without an axis is the inverse of the conductivity's mean over directions, the mean free path is a mean too, and the plasma energy a root mean square.", "Spin fluctuations are left out, and if they are strong here they would add to the resistivity. The 4f moments of Tb, which would scatter the carriers too, are left out.", "In our tests on 20 superconductors, λ in r²SCAN was typically 1.5 times the value inferred from experiment.", "The remaining notes are on the crystal's structure and ground state.", "Tb is calculated as trivalent, with its 4f electrons held in the core, so their moment and levels are left out. Its PAW file is pslibrary's, regenerated with an added f projector that was set by agreement with VASP."], "caution": "Some of these results are doubtful; see the notes after them.", "structure": {"cell": {"a": 3.855, "c": 9.74}, "sites": [["Tb", "2a", 0, 0, 0], ["Co", "4d", 0, 0.5, 0.25], ["Si", "4e", 0, 0, 0.3701]], "relaxed_in": "r²SCAN", "starting_structure": "a measured one from the Crystallography Open Database"}, "values": {"resistivity_300K_microohm_cm": 13, "resistivity_by_axis_300K_microohm_cm": {"a": 18, "c": 8.5}, "resistivity_rise_300K_percent_per_K": 0.4, "resistivity_77K_microohm_cm": 1.5, "resistivity_of_8nm_wire_along_best_of_three_axes_300K_microohm_cm": 18, "current_weighted_mean_free_path_300K_nm": 12, "drude_lifetime_300K_fs": 22, "electronic_thermal_conductivity_by_wiedemann_franz_300K_W_per_m_K": 56, "plasma_energy_eV": 4.1, "plasma_energy_by_axis_eV": {"a": 3.5, "c": 5.1}, "root_mean_square_fermi_speed_1e6_m_per_s": 0.47, "states_of_both_spins_at_fermi_level_per_eV_per_atom": 0.43, "electron_phonon_coupling_lambda": 0.18, "transport_electron_phonon_coupling": 0.2, "phonon_energy_below_which_half_of_the_transport_coupling_lies_meV": 23, "phonon_energy_below_which_half_of_the_resistivity_at_77K_lies_meV": 14}, "ground_state": {"method": "r²SCAN", "program": "our DFT code", "energy_above_hull_meV_per_atom": 0, "magnetic_order_without_4f_moments": "none"}, "notes_on_the_results": {"notes": ["In μΩ cm, the resistivity is 1207 times the transport coupling, λ_tr, over the square of the plasma energy in eV, times 0.90 for how fully 300 K excites the phonons, and times 0.99 for the rest: the current favours the states that scatter least, and the bands change within kT of the Fermi level. The rise with temperature and the value at 77 K are by Ziman's formula, which at 77 K lay 10 to 80% above the full Boltzmann equation in our tests.", "The wire is a square one along c, the best of three directions at right angles, whose walls scatter every electron diffusely. Wires in other directions may differ: in our two tests on cubic metals, they gave up to 7% more in NiAl, and about twice as much in ReO₃.", "The mean free path isn't scaled to the converged plasma energy, and its convergence with the mesh for the Fermi surface wasn't checked. With an eighth of the points on the mesh for the Fermi surface, the resistivity comes out within 1%, and the wire's differs by under 1%. The full mesh's density of states is within 3% of the converged one. The phonons' own mesh wasn't refined. The phonons were calculated directly at none of the wavevectors that would double the primitive cell, so an instability there could be missed."]}, "run_times": {"this_property": ["Our DFT code, r²SCAN single point, 2 runs (5 atoms): 8 s (147 k-points) and 15 s (1,200 k-points) on 4 vCPUs (Intel Xeon).", "Our DFT code, r²SCAN relaxation (5 atoms, 512 k-points, 2 steps): 14 s on 4 vCPUs (Intel Xeon).", "Our DFT code, r²SCAN DFPT electron–phonon coupling with its ground state, Boltzmann resistivity and Eliashberg equations (5 atoms, 9×9×9 k-mesh, 3×3×3 q-mesh, 22×22×22 fine k- and q-mesh): 7.4 min on 60 vCPUs (AMD EPYC).", "Together these used 7.4 vCPU-hours."]}}